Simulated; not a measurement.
{"film": "amorphous In–Zn oxide (In:Zn = 1:5)", "defect": "an oxygen vacancy", "method": "Plane-wave PAW DFT in VASP 6.6.1, with the potentials In_d, Ga_d_GW, Zn, O and H, at 450 eV, in a periodic amorphous cell of about 72 metal atoms, made self-consistent at the one k-point (¼, ¼, ¼). Each run begins with a rough one in PBEsol, which in a charged cell gives a BRMIX warning, as it starts from neutral atoms. Every run is a single point at a structure that r²SCAN relaxed in our DFT code, in a cell that a learned potential had quenched. A defect's structure is a minimum from a search about one site. It needn't be the lowest there, nor its charge the stable one. The cell has one defect for about 100 O, and a uniform background cancels any charge. Its O are matched to the perfect film's by the least movement, which also names any vacant site, and a distance from the defect is from the nearest of that site and its H. r²SCAN and LAK are meta-GGAs, and HSE06 is a screened hybrid. A shift is a core electron's binding energy, as XPS sees it, less its element's mean in the perfect cell. An initial-state shift has no hole, and is that of the depth of r²SCAN's 1s level, for the metals too. A shift with the hole comes from the cost in total energy of taking an electron from one atom's O 1s, In 3d, Ga 2p or Zn 2p shell and out of the cell, while the valence electrons relax, without spin, and the atoms and the other core electrons are held. That cost less the 1s level's depth is set against its mean over eight O, or two atoms of that metal, drawn at random from the perfect cell, and the difference is added to the initial-state shift. A defect's cell is aligned with the perfect one on the levels of the half of the atoms that lie furthest from the defect. The atoms described are any hydroxyl's O, the nearest metal to any H on metal and, where electrons are trapped, the nearby metal or pair of metals whose spheres gain most s electrons in r²SCAN. Beside an H, those must also match the metals that hold the electrons in our DFT code. If that leaves no O or no metal, the most changed one is added, which is that within 4 Å whose 1s level the defect moves most, up or down. In, Ga and Zn count as bonded to O within 2.65, 2.35 and 2.5 Å, and to H within 2.45, 2.2 and 2.25, and H to O within 1.3.", "film's_making": "The film is modelled by 6 cubic, periodic and stoichiometric cells of 150 atoms, with no surface and no hydrogen of their own. A learned potential cooled each from a melt, at 30 K/ps from 1,900 to 700 K, at no pressure. Most compositions were cooled more slowly, but those like this one then tend to crystallise. 2 more of this film's cells were dropped for beginning to crystallise. r²SCAN relaxed the cells to zero pressure, though a cube keeps a shear stress of about 1 GPa, and aged them: it put a vacancy (neutral, and +2) or a proton at each O, or a hydride beside each metal atom, relaxed, undid that and relaxed again, and kept any form that was over 0.04 eV lower with no O–O or metal–metal bond. A wider search can still find lower ones. A sputtered or ALD film isn't made so, and its structure may differ.", "known_errors": "An initial-state shift can have the wrong sign beside a defect: in our first 450 or so defects, r²SCAN's hole added 0.4 to 1.0 eV at a hydroxyl, and took 0.3 to 1.0 eV from a metal with trapped electrons, 0.2 ± 0.1 from a hydride's metal and 0.1 ± 0.2 from an O beside a vacancy. Beside a charged defect that was alone, with no free carriers, the shifts would be roughly 0.2 eV higher for each positive charge and lower for each negative one, which can be 100% of them, and that isn't added. The few drawn atoms leave the zero of the shifts with a hole unsure by about 0.04 eV, or 8% of a shift of 0.5 eV. In five defects' cells, a cutoff of 600 eV or four k-points moved r²SCAN's shifts by at most 0.01 eV, or 2% of their mean size. Between gases, such shifts were within about 5% of those of PySCF with all electrons, though each metal had only two or three gases. No larger cell was tried, and no second code has repeated a film.", "lab_check": "Against hydroxyls' measured O 1s shifts in eight crystalline hydroxides and oxyhydroxides, r²SCAN's were 14% (0.16 eV) off on average, mostly too small, which passes our bar of 25%. LAK's and HSE06's were 12% off. In amorphous InGaZnO₄, ZnGa₂O₄ and ZnAl₂O₄, seven separations of O 1s from a metal's line, less the same in that metal's own oxide, were 92% (0.23 eV) off in r²SCAN, which misses that bar, though the sources themselves scatter by 0.1 to 0.3 eV. The shifts of metal–metal bonds in GaSe and InSe had the right sign and were 33% too small, but are too few for a test. No shift at a vacancy or a hydride was checked.", "series": "XPS shifts: oxygen vacancies in amorphous In–Zn oxide (In:Zn = 1:5)", "cell": {"name": "cell 5, site 81", "atoms_with_no_defect": "In12 Zn60 O78", "side_Å": 12.18, "film's_density_g/cm³": 5.92}, "charge": "+2", "metals_about_the_vacant_site_in_the_perfect_film": "Zn4", "atoms_within_4_Å_of_the_defect_or_described_below,_by_their_numbers_in_this_cell,_xyz_in_Å": "the vacant site: 0.00 0.00 0.00; Zn 63: -1.09 1.17 0.59; O 132: -1.59 -0.63 0.81; O 74: 0.78 1.30 1.82; Zn 53: -0.89 -2.21 -0.25; O 138: 0.47 -2.00 -1.54; O 117: -1.99 1.41 -1.20; Zn 45: 1.55 -0.52 2.18; Zn 26: -2.63 -0.58 -1.10; O 123: 2.71 0.60 -1.17; In 9: 2.43 -1.52 -1.05; O 75: 2.41 -1.82 1.09; Zn 18: -1.21 -1.71 2.49; Zn 30: 1.71 2.21 -1.72; Zn 16: -1.08 1.24 -2.87; O 102: -0.33 -3.10 1.37; O 115: -1.29 3.11 0.77; O 80: -1.68 -0.67 -2.95; Zn 59: 0.56 3.35 1.25; O 76: 0.16 -0.86 3.54; Zn 58: -0.25 1.09 3.54; Zn 19: -0.13 -1.77 -3.42; O 134: 0.63 1.94 -3.30; O 120: -2.81 -2.67 -0.69", "about_this_form": ["The film doesn't go back once this defect is undone, so its changes include a lasting rearrangement."], "atoms": [{"line": "O 1s of atom 74", "is": "the most changed O within 4 Å", "neighbours_(and_how_many_O_each_metal_has)": "Zn at 1.98 Å (4 O), Zn at 2.01 Å (4 O), Zn at 2.02 Å (4 O), Zn at 2.14 Å (4 O), Zn at 2.24 Å (4 O)", "from_the_defect_Å": 2.37, "in_the_perfect_film": "Zn at 1.90 Å (4 O), Zn at 1.93 Å (4 O), Zn at 1.95 Å (4 O), Zn at 1.97 Å (4 O)", "moved_from_there_Å": 0.43, "initial-state_shift_in_r²SCAN_eV": 0.62, "of_which_the_change_from_the_perfect_film_eV": 0.75, "shift_with_the_hole_eV": {"r²SCAN": 0.51, "LAK": 0.51, "HSE06": 0.57}}, {"line": "Zn 2p of atom 45", "is": "the most changed metal within 4 Å", "neighbours": "O at 1.90, 1.97, 2.01 and 2.15 Å; nearest metal Zn at 2.70 Å", "from_the_defect_Å": 2.72, "in_the_perfect_film": "O at 1.95, 1.96, 1.99 and 2.07 Å; nearest metal Zn at 2.81 Å", "moved_from_there_Å": 0.74, "initial-state_shift_in_r²SCAN_eV": 0.76, "of_which_the_change_from_the_perfect_film_eV": 0.69, "shift_with_the_hole_eV": {"r²SCAN": 0.69, "LAK": 0.71, "HSE06": 0.73}}], "other_atoms_within_4_Å": {"columns": "the atom (and its neighbours), its distance from the defect in Å, its initial-state shift in r²SCAN, and the change in that from the perfect film, in eV", "rows": ["Zn 63 (4 O) 1.70 0.39 0.57", "O 132 (Zn4) 1.89 -0.11 0.01", "Zn 53 (4 O) 2.39 0.12 0.05", "O 138 (InZn3) 2.57 0.20 0.28", "O 117 (Zn4) 2.72 -0.34 0.03", "Zn 26 (5 O, was 4 O) 2.91 0.21 -0.27", "O 123 (InZn3) 3.01 -0.02 0.14", "In 9 (6 O) 3.05 -0.08 0.16", "O 75 (InZn3) 3.21 0.50 0.24", "Zn 18 (4 O) 3.25 0.05 -0.18", "Zn 30 (4 O) 3.29 0.11 -0.05", "Zn 16 (4 O) 3.31 -0.30 -0.01", "O 102 (Zn4) 3.41 -0.25 -0.26", "O 115 (Zn4) 3.45 -0.03 0.13", "O 80 (InZn3) 3.46 0.04 0.03", "Zn 59 (4 O) 3.62 0.39 0.52", "O 76 (Zn4) 3.65 0.37 0.38", "Zn 58 (4 O) 3.71 0.09 0.25", "Zn 19 (4 O) 3.85 -0.09 0.20", "O 134 (Zn3, was Zn4) 3.88 -0.33 0.08", "O 120 (Zn4) 3.94 -0.04 -0.12"]}, "initial-state_shifts_in_r²SCAN_of_the_cell's_77_O": {"mean_change_from_the_perfect_film_of_the_12_within_4_Å_eV": 0.14, "greatest_eV": {"here": 0.77, "at_the_same_sites_in_the_perfect_film": 0.9}, "number_over_+0.8_eV": {"here": 0, "at_the_same_sites_in_the_perfect_film": 1}}, "rough_addition_to_the_shifts_beside_the_defect_if_it_were_alone,_with_no_background_or_free_carriers,_as_a_point_charge_in_the_film's_calculated_static_permittivity_eV": 0.45, "mean_seconds_for_one_hole_on_16_vCPUs,_with_the_last_two_starting_from_r²SCAN's_orbitals": {"the start in PBEsol": 176, "r²SCAN": 258, "LAK": 384, "HSE06": 1930}, "run_times": ["r²SCAN ground state, with core levels and field gradients, in VASP, 2 runs (149 to 150 atoms): 380 to 428 s each on 16 vCPUs (AMD EPYC, Intel Xeon).", "single points with a core hole in r²SCAN, then LAK, then HSE06, in VASP, 2 runs (149 atoms): 2,507 to 2,995 s each on 16 vCPUs (AMD EPYC).", "LAK ground state, with core levels and field gradients, in VASP (149 atoms): 445 s on 16 vCPUs (Intel Xeon).", "HSE06 ground state, with core levels and field gradients, in VASP (149 atoms): 1,755 s on 16 vCPUs (AMD EPYC)."]}